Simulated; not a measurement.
{"formula": "Cs2SO4", "space_group": "Pnma", "property": "band gap", "method": {"name": "HSE06, without phonons or spin–orbit coupling, but for the values that name the coupling", "program": "dft"}, "notes": ["HSE06's band edges were sought on its k-mesh, at points where the ground state's bands lie at or near their edges, and where its own levels pointed to a narrower gap. So a place that symmetry doesn't fix is usually taken from those bands, and is only rough.", "Coordinates of k are in the reciprocal axes of the conventional cell."], "caution": "The crystal's structure or ground state is in some doubt; see the notes after the results.", "structure": {"cell": {"a": 8.279, "b": 6.259, "c": 10.962}, "sites": [["Cs", "4c", 0.0121, 0.25, 0.1982], ["Cs", "4c", 0.3264, 0.25, 0.9086], ["S", "4c", 0.2587, 0.25, 0.5828], ["O", "4c", 0.2026, 0.25, 0.4536], ["O", "4c", 0.4376, 0.25, 0.5881], ["O", "8d", 0.1949, 0.056, 0.6448]], "relaxed_in": "r²SCAN", "starting_structure": "a measured one from the Crystallography Open Database"}, "values": {"band_gap_eV": 7.02, "gap_type": "indirect, but nearly direct", "valence_top_at": "near k = (0, 0.25, 0)", "conduction_bottom_at": "Γ", "least_direct_gap_eV": 7.04, "least_direct_gap_at": "Γ", "band_gap_with_spin_orbit_eV": 7.02}, "ground_state": {"method": "r²SCAN", "program": "dft", "energy_above_hull_meV_per_atom": 0, "band_gap_eV": 6.04, "magnetic_order": "none"}, "notes_on_the_results": {"notes": ["At their nearest, the two edges' k-points lie 0.25 Å⁻¹ apart.", "Spin–orbit coupling doesn't change the gap in r²SCAN on this structure, and so is taken not to change HSE06's.", "The remaining notes are on the crystal's structure and ground state.", "Learned potentials relaxed some other structures of this formula and put them higher, and DFT didn't calculate them, so one may still be lower."], "on_the_method": {"known_error": "In our tests on 19 crystals other than halides to which it gave over 6 eV, HSE06 missed the measured gap, mostly an edge of absorption, by 0.65 eV on average, and was usually too narrow."}}, "run_times": {"this_property": ["HSE06 single point with band energies (28 atoms, 12 k-points, bands at 7 k-points): 31 s on 16 vCPUs (AMD EPYC).", "r²SCAN+SOC single point with band energies (28 atoms, 24 k-points, with a search for the band edges over many further k-points): 36 s on 16 vCPUs (AMD EPYC).", "Together these used 18 vCPU-minutes.", "Of these, the runs added for a study of the band edges with spin–orbit coupling (methods run: r²SCAN+SOC) used 9.6 vCPU-minutes.", "A calculation may also rest on runs that weren't added for it."]}}